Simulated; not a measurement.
{"formula": "Nb6Pd5Au", "space_group": "Immm", "property": "Bader charges", "method": {"name": "r²SCAN, with Bader's analysis of the density", "program": "our DFT code", "known_error": "In our tests on over 100 crystals, our DFT code's and VASP's mean charges of an element differed by 0.01 e in the median, and by about 0.3 e at most, in perchlorates, where our DFT code's match a calculation with all the electrons."}, "notes": ["Sites are numbered by element in the order of the structure's list, and are given only where an element's atoms differ by 0.05 e or more.", "A Bader charge is not an oxidation state: in a salt it's usually smaller, and in an alloy it also counts how the atoms share the space.", "Our own script averages the atoms' charges, and gives any maximum of the density on a bond between two like atoms of a non-metal or metalloid to those atoms.", "Electrons between the atoms, as in an electride, count as an atom's unless the density has a maximum there.", "The values leave out spin–orbit coupling."], "structure": {"cell": {"a": 3.955, "b": 8.304, "c": 11.892}, "sites": [["Nb", "4g", 0, 0.2453, 0], ["Nb", "8l", 0, 0.2523, 0.3323], ["Pd", "2b", 0, 0.5, 0.5], ["Pd", "4i", 0, 0, 0.1676], ["Pd", "4j", 0.5, 0, 0.333], ["Au", "2c", 0.5, 0.5, 0]], "relaxed_in": "r²SCAN", "starting_structure": "a calculated one from the Alexandria database"}, "values": {"mean_charges_e": {"Nb": 0.91, "Pd": -0.86, "Au": -1.12}, "charges_of_unlike_sites_e": {"Pd1": -0.91, "Pd2": -0.89, "Pd3": -0.82}, "mean_basin_volumes_Å3": {"Nb": 14.5, "Pd": 17.7, "Au": 20.0}}, "ground_state": {"method": "r²SCAN", "program": "our DFT code", "energy_above_hull_meV_per_atom": 37, "magnetic_order": "none"}, "run_times": {"this_property": ["Our DFT code, r²SCAN single point with Bader charges (12 atoms, 432 k-points): 82 s on 4 vCPUs (Intel Xeon)."]}}